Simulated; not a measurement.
{"formula": "BaSrCr2O8", "space_group": "R-3", "property": "electric field gradients and quadrupole couplings", "method": {"name": "r²SCAN", "program": "dft", "known_error": "In our tests on 74 crystals, 83 quadrupole couplings of various elements lay typically 10% from the measured ones, and within 25% four times in five, though small ones can be far off."}, "notes": ["The gradients are for atoms at rest. Vzz is the tensor's principal value of largest size. A coupling is the size of eQVzz/h, for the isotope's tabulated quadrupole moment Q (Stone, IAEA, INDC(NDS)-0833, 2021). A site's number counts its element's sites in the structure's order.", "The remaining notes are on the crystal's structure and ground state.", "In a chromate or an alkali metal's vanadate, the gap in r²SCAN can be too wide, as four were by 15 to 23% in our tests."], "values": {"sites": {"Ba": {"Vzz_1e21_V_per_m2": -10.7, "asymmetry": 0.0, "isotope": "137Ba", "quadrupole_coupling_size_MHz": 60.8, "highest_NQR_line_MHz": 30.4}, "Sr": {"Vzz_1e21_V_per_m2": -0.196, "asymmetry": 0.0, "isotope": "87Sr", "quadrupole_coupling_size_MHz": 1.44, "highest_NQR_line_MHz": 0.241}, "Cr": {"Vzz_1e21_V_per_m2": 1.22, "asymmetry": 0.0, "isotope": "53Cr", "quadrupole_coupling_size_MHz": 4.42, "highest_NQR_line_MHz": 2.21}, "O1": {"Vzz_1e21_V_per_m2": 2.6, "asymmetry": 0.0, "Vzz_axis": "along c (towards a neighbouring Cr)", "isotope": "17O", "quadrupole_coupling_size_MHz": 1.61, "highest_NQR_line_MHz": 0.482}, "O2": {"Vzz_1e21_V_per_m2": 3.1, "asymmetry": 0.08, "Vzz_axis": "towards a neighbouring Cr", "isotope": "17O", "quadrupole_coupling_size_MHz": 1.92, "highest_NQR_line_MHz": 0.575}}}, "structure": {"cell": {"a": 5.318, "c": 22.486}, "sites": [["Ba", "3a", 0, 0, 0], ["Sr", "3b", 0, 0, 0.5], ["Cr", "6c", 0, 0, 0.2553], ["O", "6c", 0, 0, 0.3279], ["O", "18f", 0.021, 0.3977, 0.4342]], "relaxed_in": "r²SCAN", "starting_structure": "a calculated one from the Alexandria database"}, "ground_state": {"method": "r²SCAN", "program": "dft", "energy_above_hull_meV_per_atom": 47, "magnetic_order": "none"}, "notes_on_the_results": {"notes": ["By Löwdin's projections, O1's p orbital along the axis of Vzz holds 1.50 electrons, and the two across it 1.60 each on average; O2's p orbital along the axis of Vzz holds 1.50 electrons, and the two across it 1.61 each on average. These counts move charge from anions to cations, so they compare only between sites with like neighbours, and to about 0.03 electron. In our tests an imbalance of under 0.2 electron followed the gradient poorly."]}, "run_times": {"this_property": ["r²SCAN single point with electric field gradients (12 atoms, 196 k-points): 9 s on 4 vCPUs (AMD EPYC).", "r²SCAN single point (12 atoms, 196 k-points): 11 s on 4 vCPUs (AMD EPYC).", "Together these used 80 vCPU-seconds."]}}